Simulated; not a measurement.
{"formula": "Mg4TeSe2S", "space_group": "P-4m2", "property": "point defect", "of": {"defect": "Se vacancy"}, "method": {"name": "r²SCAN+rVV10 supercell at one k-point, searched from several starting structures in PBEsol, corrected for its size, and set against HSE06's band edges", "program": "VASP 6.6.1, with our DFT code for the band edges and the permittivity, and pydefect 0.10.1 for the correction", "known_error": "Seven anion vacancies' levels were 0.6 eV from measured ones on average; formation energies were 0.5 eV off for Schottky and Frenkel pairs, nearly all in halides, and a like calculation of neutral oxygen vacancies was 0.8 eV off."}, "notes": ["Charges from +2 to −4 were calculated, in a supercell of 48 atoms whose images lie 9.5 Å apart. There, at one mean-value k-point, away from Γ, VASP relaxed 20 defect structures with PBEsol, and then, with r²SCAN+rVV10, the best at each charge that the defect held. A relaxation stops, often at its first step in the second functional, once it is predicted to gain under 4 meV more in the first or 8 meV in the second, and that gain is counted. One that runs out of steps may have up to 50 meV left. The size correction (after Kumagai and Oba) uses a static permittivity of 6.8 to 6.9 by axis.", "The remaining notes are on the crystal's structure and ground state.", "The gap in r²SCAN+rVV10 is typically 20 to 30% too narrow, by our tests."], "caution": "Some of these results are doubtful; see the notes after them.", "structure": {"cell": {"a": 4.259, "c": 11.794}, "sites": [["Mg", "2g", 0, 0.5, 0.1467], ["Mg", "2g", 0, 0.5, 0.6077], ["Te", "1a", 0, 0, 0], ["Se", "2f", 0.5, 0.5, 0.2702], ["S", "1d", 0, 0, 0.5]], "relaxed_in": "r²SCAN+rVV10", "starting_structure": "a calculated one, made by putting other elements into a structure from the Materials Project or the Crystallography Open Database and relaxing it with the learned potential PET-OMat"}, "values": {"host_band_gap_eV": 2.86, "stable_charges": [2, 0], "further_charges_may_be_stable": true, "transition_levels": [{"charges": "+2/0", "above_valence_band_eV": 1.19, "below_conduction_band_eV": 1.67}], "formation_energy_with_fermi_level_at_valence_band_top_eV": {"+2": -0.8, "+1": 0.46, "0": 1.58, "-1": 4.49, "-2": 7.87}, "formation_energy_with_fermi_level_in_mid_gap_eV": 1.58, "growth_for_these_energies": {"favours_the_defect": "most", "chemical_potentials_from_elements_at_0_K_eV": {"Se": -2.95}, "in_equilibrium_with": ["the phases into which the crystal would decompose, in its place", "elemental Mg", "solid MgSe from the Materials Project"]}, "opposite_growth": {"chemical_potentials_from_elements_at_0_K_eV": {"Se": -0.98}, "in_equilibrium_with": ["the phases into which the crystal would decompose, in its place", "solid MgSe from the Materials Project", "solid MgTe from the Materials Project", "solid MgTe₂ from the Materials Project"], "adds_to_formation_energy_eV": 1.97}, "capture_of_a_carrier": {"charge_before": 2, "captures": "electron", "zero_phonon_line_eV": 1.6, "relaxation_energy_eV": 1.16, "mean_phonon_energy_meV": 17, "huang_rhys_factor": 68.9, "classical_barrier_to_nonradiative_capture_eV": 0.04, "emission_peak_if_radiative_eV": null, "emission_width_at_300_K_eV": null}}, "ground_state": {"method": "r²SCAN+rVV10", "program": "our DFT code", "energy_above_hull_meV_per_atom": 48, "magnetic_order": "none"}, "notes_on_the_results": {"notes": ["Aligned by the mean electrostatic potential, HSE06's valence-band top lies 0.30 eV below r²SCAN+rVV10's, and its conduction-band bottom 0.03 eV above r²SCAN+rVV10's, whose gap is 2.53 eV with the supercell's settings. These values leave out spin–orbit coupling, which narrows the ground state's gap by 0.05 eV. Unless it is said below, a deep level stays put while those edges move, so its depth changes by that edge's shift.", "The level (+2/0) takes more than one electron at once, but there the charge +1 lies 0.07 eV higher, so near that a negative U isn't shown. No negative state was found to be stable in the gap (though the crossing (0/−1) lies only 0.05 eV inside the conduction band).", "At a charge of +2, one Mg atom nearby moves 1.1 Å away from the site, and then has 1 Se at 2.49 Å and 2 Te at 2.66 Å, while 3 other Mg atoms move 0.6 to 1.1 Å away from the site. At a charge of 0, its 4 nearest Mg (at first 2.58 Å away) move about 0.3 Å inwards.", "At a charge of −2 it or the atoms near it can rearrange, but the best such structure that was found misses being stable by 0.57 eV where it comes nearest: its 4 nearest Mg (at first 2.58 Å away) move by 0.3 to 0.5 Å inwards.", "These energies put the crystal 48 meV per atom above its competing phases of other formulas, so it is taken as level with them, which narrows the chemical potentials' range or fixes them.", "At a charge of +2 the defect can capture an electron from the conduction-band bottom, which frees 1.60 eV. The atoms then move, by 7.9 amu^½ Å in mass-weighted distance, and give 1.16 eV to phonons, so the emission peaks at 0.44 eV. Of that relaxation, 0.10 eV is the correction for the cell's size, mostly for the ions' polarisation beyond it. The motion and its forces are only those within the cell. By the forces that set off that motion, the phonons' mean energy is 17 meV, and so the Huang–Rhys factor is 69. That makes the band 0.33 eV wide at half its height in the cold, and 0.59 eV at 300 K. The two states' parabolas cross 0.04 eV up, which is the classical barrier to capture without light. Any error in HSE06's gap passes into these energies. This capture is at the level (+2/+1), 1.26 eV above the valence-band top and 1.60 eV below the conduction-band bottom. That isn't among the levels above, since the state at a charge of +1 misses being stable by 0.07 eV where it comes nearest. In that state, with one unpaired electron and 62% of the atoms' spin on three Mg, four S and one Te, its 4 nearest Mg (at first 2.58 Å away) move by up to 0.4 Å outwards. Stiff modes rule the phonons' mean energy, so the Huang–Rhys factor is a lower bound. By these energies so much of what the capture frees goes to phonons that it would hardly give light, so its peak and width are only for information. In our tests in GaN, this method's emission peaks were 0.15 to 0.9 eV too low.", "With the Fermi level at the valence-band top, the formation energy is 11.89 eV at a charge of −3 and 16.47 eV at −4. By these runs those charges are never stable, and in a larger cell the defect may not keep them.", "With the Fermi level less than 0.40 eV above the valence-band top its energy is below zero, so it would form until it had pushed the Fermi level back.", "Only the nearest neighbours are listed, so longer bonds may be left out. HSE06 often makes so wide a gap too narrow, by a few tenths of an eV or, in the widest, by over 2 eV, so levels may lie further from one edge or both than is given, and one just inside the true gap may be missed. The edges' error also passes into the formation energies of charged states, and of those with a shallow or localised carrier."]}, "run_times": {"this_property": ["Our DFT code, r²SCAN single point, 2 runs (8 atoms): 8 s (50 k-points) and 14 s (196 k-points) on 4 vCPUs (AMD EPYC).", "Our DFT code, r²SCAN single point with band energies, 2 runs (8 atoms, 50 k-points): 8 s (bands at 11 k-points) and 14 s (bands at 41 k-points) on 4 vCPUs (AMD EPYC).", "Our DFT code, HSE06 single point with band energies (8 atoms, 50 k-points, bands at 3 k-points): 52 s on 16 vCPUs (AMD EPYC).", "Our DFT code, r²SCAN single point with band energies (8 atoms, 147 k-points, bands at 4 k-points): 11 s on 4 vCPUs (AMD EPYC).", "Our DFT code, r²SCAN DFPT Γ-point phonons, permittivity and Born charges with their ground state (8 atoms, 100 k-points, further k-points of its own for the field's response): 35 s on 16 vCPUs (AMD EPYC).", "pydefect, finite-size charge corrections, 24 runs: 2 to 4 s each on 4 vCPUs, summing to 57 s.", "Its runs, timed or not, include those on the perfect crystal, and any on an element, but not those behind its hull of competing phases."]}}